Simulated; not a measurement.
{"formula": "Ag3MnPd3O8", "space_group": "C2/m", "property": "band gap", "method": {"name": "HSE06, without phonons or spin–orbit coupling", "program": "dft", "known_error": "In our tests on 44 magnetic insulators of 3d metals, HSE06 missed the measured gap, mostly an edge of absorption, by 0.7 eV on average, and was usually too wide."}, "notes": ["The least direct gap is taken within one spin.", "HSE06's band edges were sought on its k-mesh, at points where the ground state's bands lie at or near their edges, and where its own levels pointed to a narrower gap. So a place that symmetry doesn't fix is usually taken from those bands, and is only rough.", "Coordinates of k are in the reciprocal axes of the conventional cell.", "The remaining notes are on the crystal's structure and ground state.", "Without a U, r²SCAN can turn an insulating oxide or halide with moments into a metal.", "r²SCAN can give a metal moments that are too large, or that the real one lacks, and can choose the wrong order."], "caution": "Some of these results are doubtful; see the notes after them.", "values": {"band_gap_eV": 1.23, "gap_type": "between opposite spins", "valence_top_at": "Γ", "conduction_bottom_at": "near k = (0, 0.53, 0)", "least_direct_gap_eV": 1.66, "least_direct_gap_at": "near k = (0, 0.47, 0)"}, "structure": {"cell": {"a": 10.971, "b": 5.979, "c": 8.015, "beta": 129.15}, "sites": [["Ag", "2a", 0, 0, 0], ["Ag", "4e", 0.25, 0.25, 0], ["Mn", "2d", 0, 0.5, 0.5], ["Pd", "2c", 0, 0, 0.5], ["Pd", "4f", 0.25, 0.25, 0.5], ["O", "4i", 0.0967, 0, 0.3234], ["O", "4i", 0.414, 0, 0.6449], ["O", "8j", 0.1439, 0.2629, 0.6741]], "relaxed_in": "r²SCAN", "starting_structure": "a calculated one from the Alexandria database"}, "ground_state": {"method": "r²SCAN", "program": "dft", "energy_above_hull_meV_per_atom": 99, "band_gap_eV": 0.0, "magnetic_order": "ferrimagnetic", "kind_of_order_is_decided_in_this_method": false}, "notes_on_the_results": {"notes": ["The valence top is in the majority spin, and the conduction bottom in the other.", "HSE06 can hold up moments and open a false gap in a compound of a 4d or 5d metal that is really a metal, as many ruthenates and molybdates are.", "The structure was relaxed as a metal's, since r²SCAN leaves it no gap.", "The remaining notes are on the crystal's structure and ground state.", "The magnetic order is undecided, since the lowest states are too close to rank with confidence."]}, "run_times": {"this_property": ["HSE06 single point with band energies (15 atoms, 100 k-points, bands at 9 k-points, spin-polarised): 96 s on 16 vCPUs (AMD EPYC)."]}}